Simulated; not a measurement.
{"molecule": "(CH2SiH2)2", "what": "How 1,3-disilacyclobutane ionises, takes up an electron and breaks into ions, in the gas", "formula": "C2H8Si2", "smiles": "C1[SiH2]C[SiH2]1", "about": "Each species is calculated as one molecule in vacuum, in its lowest form found. Molecules are chosen to fill series, and some have never been made.", "series": ["The ions of carbosilanes, in the gas", "Ions by the loss of H from carbosilanes, in the gas"], "method": {"program": "PySCF 2.15.1, with density fitting. Our own code converges most of its orbitals, by direct minimisation, moves the atoms, and does some of its sums in a faster order.", "structures": "Relaxed in ωB97X-D3(BJ) and def2-TZVP (def2-SVP on C and H past 12 atoms), with core potentials beyond Kr, and with diffuse s and p functions for an anion. Differences of its forces gave the harmonic vibrations. Hirshfeld's charges and spins rest on spherical, spin-restricted Hartree–Fock atoms in their ground configurations, with fractional fillings.", "search": "A neutral's shapes, conformers and spins were searched with the learned potential OrbMol-v2, and then with DFT. Each ion was relaxed in its likely spins, first in def2-SVP, from the neutral's structure, from forms that the potential proposed and, with up to 8 atoms, from stretched and bent ones. It's the lowest form that any start reached, even if its bonds changed. Other isomers weren't searched for, and may lie lower.", "energies": "Differences of single points on those structures, with all electrons and scalar relativity (X2C), in x2c-TZVPPall with diffuse s, p and d functions (on H, x2c-TZVPall with a diffuse s). Each electronic state is the lowest found in ωB97X-D3(BJ), and the other methods start from it. Open shells are unrestricted, and so is a singlet where that was found to lower it. The main method is ωB97M-V, whose VV10 term is added after convergence, and B2GP-PLYP is a double hybrid. Each species has the spin that is lowest in ωB97M-V, unless all three other functionals put another lower. PBE0, and r²SCAN more so, tend to spread a hole or an extra electron too widely, which makes such ions too stable. An anion counts only if it holds its electron, in ωB97M-V and at its own structure, since the energy of one that doesn't depends on the basis.", "CCSD(T)": "On BHandHLYP's determinant of the same state, in x2c-QZVPPall with diffuse s to f functions (on H, x2c-TZVPPall with diffuse s and p). The empty orbitals are cut to the natural ones with fillings over about 10⁻⁴, and MP2 adds the rest. The valence is correlated, with the outer core of groups 1 to 12 and the filled d shell of groups 13 and 14. It isn't extrapolated to a complete basis.", "shared_terms": "Every method's value includes the same spin–orbit shift, from two-component X2C with Boettger's screening, in a split-valence basis, with 30% exact and 70% non-collinear Slater exchange, whose spin part is scaled where a transition metal's spin would otherwise change. In tests that scaling itself lowered a state by up to 0.14 eV (2% of an ionisation energy), and which states had it isn't recorded. The shift can also miss much of a degenerate level's lowering, which matters most in small radicals of heavy metals. Adiabatic values and thresholds are for 0 K, with the same unscaled zero-point energies. Vertical ones have none. An affinity is positive where the anion lies below the neutral."}, "checks_against_measurements": ["On 58 measured vertical ionisation energies of main-group molecules (all closed-shell, and mostly halides, hydrides and organics), ωB97M-V is off by a mean of 0.14 eV (1.3%), which passes the limit of 3% that was set beforehand, as do its trends. Its mean signed error is -0.7%, and its largest is 0.64 eV. Its differences between related molecules are 8% off, and 123 of the 123 that are clearly not zero have the right sign. The other methods' mean errors are PBE0-D3(BJ) 2.6% on 58, r²SCAN-D4 3.9% on 58, B2GP-PLYP-D3(BJ) 1.5% on 58, CCSD(T) 0.8% on 57.", "On 34 measured adiabatic ionisation energies of main-group molecules (mostly small hydrides, halides and alkyls, and none of Ga, In, Sn or Zn), ωB97M-V is off by a mean of 0.16 eV (1.6%), which passes the limit of 3% that was set beforehand, as do its trends. Its mean signed error is -1.5%, and its largest is 0.49 eV. Its differences between related molecules are 6% off, and 62 of the 63 that are clearly not zero have the right sign. The other methods' mean errors are PBE0-D3(BJ) 2.0% on 52, r²SCAN-D4 2.6% on 52, B2GP-PLYP-D3(BJ) 1.4% on 52, CCSD(T) 0.7% on 52. Cases that ωB97M-V was probably fitted to don't count for it.", "On 16 measured thresholds of dissociative ionisation (of halomethanes, three hydrides and three carbonyls), ωB97M-V is off by a mean of 0.25 eV (2.1%), which passes the limit of 3% that was set beforehand, as do its trends. It had no case like this one, so this counts as unchecked.", "Vertical affinities and the other thresholds have no check of their own."], "check_of_the_search": "120 of these molecules, of up to 25 atoms, were drawn at random and calculated again from other starts, with twice the search. Of 63 main-group ones, 59 kept their ionisation energies and adiabatic affinity within 0.05 eV (about 0.5% of an ionisation energy), and in 1 a value changed by over 0.2 eV or only one search found the ion. Of 57 with a transition metal, 54 kept their ionisation energies and adiabatic affinity within 0.05 eV (about 0.5% of an ionisation energy), and in none a value changed by over 0.2 eV or only one search found the ion.", "check_in_a_second_code": "Psi4 1.11 repeated ωB97M-V's single points for 56 small molecules drawn at random, from its own first guess and with no search for the electronic state. Of 99 adiabatic ionisation energies and affinities, 88 agree within 0.02 eV (about 0.2% of an ionisation energy, or 1% of an affinity), and 9 differ by over 0.1 eV. In 8 of those Psi4's total energies are the higher, as they would be if it stopped in a higher state. The median difference is 0.3 meV. ", "ionisation": {"vertical_ionisation_energy": {"eV": {"ωB97M-V": 9.81, "PBE0-D3(BJ)": 9.6, "r²SCAN-D4": 9.44, "B2GP-PLYP-D3(BJ)": 9.77, "CCSD(T)": 9.92}, "agreement": "They agree on its sign, and span 0.48 eV (5% of ωB97M-V's).", "of_which_eV": {"spin–orbit": 0.0}}, "adiabatic_ionisation_energy": {"eV": {"ωB97M-V": 9.14, "PBE0-D3(BJ)": 9.01, "r²SCAN-D4": 8.91, "B2GP-PLYP-D3(BJ)": 9.11, "CCSD(T)": 9.22}, "agreement": "They agree on its sign, and span 0.31 eV (3% of ωB97M-V's).", "of_which_eV": {"zero-point": -0.07, "spin–orbit": 0.0}}, "the_ion's_relaxation_from_the_neutral's_structure_in_ωB97M-V_eV": -0.6, "the_orbital_that_is_emptied_in_ωB97M-V": {"percent_on": {"C 2p": 51, "H 1s": 23, "Si 3p": 22}, "rms_radius_Å": 2.0, "without_that_electron_it_is_a": "doublet"}}, "attachment": {"notes": ["At the neutral's structure, (CH2SiH2)2⁻ isn't bound in these calculations, so no vertical affinity is given.", "No form of (CH2SiH2)2⁻ was found that holds its electron and lies less than 1 eV above (CH2SiH2)2, in ωB97X-D3(BJ) and without zero-point energy."]}, "breaking": {"a_threshold_is": "The least energy that an electron has to bring, for two parts at rest in their lowest forms. An ion can appear later than that, since no barrier or rate of breaking is calculated, and attachment happens only at the molecule's resonances, which aren't calculated either. A negative threshold means that the step gives out energy. To break a bond into neutrals or an ion pair, an electron usually has to excite the molecule first, which can take several eV more than the energy given. Only the breaks that are listed were calculated, and another, such as one within a ligand or the loss of H2 or HX, may need less.", "breaks": [{"parts": [{"species": "C2H7Si2 (SMILES [CH]1[SiH2]C[SiH2]1)", "spins": {"C2H7Si2 (SMILES [CH]1[SiH2]C[SiH2]1)": "doublet", "C2H7Si2⁺ (from the SMILES [CH]1[SiH2]C[SiH2]1)": "singlet", "C2H7Si2⁻ (from the SMILES [CH]1[SiH2]C[SiH2]1)": "singlet"}, "in_ωB97M-V_eV": {"adiabatic ionisation energy, to C2H7Si2⁺ (from the SMILES [CH]1[SiH2]C[SiH2]1) (rearranged)": 6.43, "adiabatic electron affinity": 1.8}, "notes": ["C2H7Si2⁺ (from the SMILES [CH]1[SiH2]C[SiH2]1) has 1 stretched or broken Si–H bond (2.45 Å) and 1 new C–H contact at a bonding distance (1.10 Å).", "In the search's def2-SVP, the lowest form with the neutral's bonds is a singlet 2.2 eV higher, which may not be a minimum."]}, {"species": "H", "name": "hydrogen atom", "spins": {"H": "doublet", "H⁺": "singlet", "H⁻": "singlet"}, "in_ωB97M-V_eV": {"adiabatic ionisation energy": 13.45, "adiabatic electron affinity": 0.76}}], "thresholds": [{"bond dissociation energy at 0 K": "(CH2SiH2)2 → C2H7Si2 (SMILES [CH]1[SiH2]C[SiH2]1) + H", "eV": {"ωB97M-V": 4.19, "PBE0-D3(BJ)": 4.05, "r²SCAN-D4": 3.99, "B2GP-PLYP-D3(BJ)": 4.11, "CCSD(T)": 4.18}, "agreement": "They agree on its sign, and span 0.20 eV (5% of ωB97M-V's).", "of_which_eV": {"zero-point": -0.34, "spin–orbit": 0.0}}, {"dissociative ionisation": "e⁻ + (CH2SiH2)2 → C2H7Si2⁺ (from the SMILES [CH]1[SiH2]C[SiH2]1) (rearranged) + H + 2 e⁻", "eV": {"ωB97M-V": 10.63, "PBE0-D3(BJ)": 10.58, "r²SCAN-D4": 10.63, "B2GP-PLYP-D3(BJ)": 10.59, "CCSD(T)": 10.74}, "agreement": "They agree on its sign, and span 0.16 eV (2% of ωB97M-V's).", "of_which_eV": {"zero-point": -0.25, "spin–orbit": 0.0}, "dissociation_energy_of_(CH2SiH2)2⁺_into_these_in_ωB97M-V_eV": 1.48}, {"dissociative ionisation": "e⁻ + (CH2SiH2)2 → C2H7Si2 (SMILES [CH]1[SiH2]C[SiH2]1) + H⁺ + 2 e⁻", "eV": {"ωB97M-V": 17.64, "PBE0-D3(BJ)": 17.69, "r²SCAN-D4": 17.59, "B2GP-PLYP-D3(BJ)": 17.69, "CCSD(T)": 17.79}, "agreement": "They agree on its sign, and span 0.20 eV (1% of ωB97M-V's).", "of_which_eV": {"zero-point": -0.34, "spin–orbit": 0.0}, "dissociation_energy_of_(CH2SiH2)2⁺_into_these_in_ωB97M-V_eV": 8.5}, {"dissociative attachment": "e⁻ + (CH2SiH2)2 → C2H7Si2⁻ (from the SMILES [CH]1[SiH2]C[SiH2]1) + H", "eV": {"ωB97M-V": 2.39, "PBE0-D3(BJ)": 2.35, "r²SCAN-D4": 2.32, "B2GP-PLYP-D3(BJ)": 2.38, "CCSD(T)": 2.34}, "agreement": "They agree on its sign, and span 0.07 eV (3% of ωB97M-V's).", "of_which_eV": {"zero-point": -0.37, "spin–orbit": 0.0}}, {"dissociative attachment": "e⁻ + (CH2SiH2)2 → C2H7Si2 (SMILES [CH]1[SiH2]C[SiH2]1) + H⁻", "eV": {"ωB97M-V": 3.43, "PBE0-D3(BJ)": 3.47, "r²SCAN-D4": 3.31, "B2GP-PLYP-D3(BJ)": 3.6, "CCSD(T)": 3.46}, "agreement": "They agree on its sign, and span 0.29 eV (8% of ωB97M-V's).", "of_which_eV": {"zero-point": -0.34, "spin–orbit": 0.0}}, {"ion pair": "e⁻ + (CH2SiH2)2 → C2H7Si2⁺ (from the SMILES [CH]1[SiH2]C[SiH2]1) (rearranged) + H⁻ + e⁻", "eV": {"ωB97M-V": 9.86, "PBE0-D3(BJ)": 10.0, "r²SCAN-D4": 9.95, "B2GP-PLYP-D3(BJ)": 10.08, "CCSD(T)": 10.02}, "agreement": "They agree on its sign, and span 0.22 eV (2% of ωB97M-V's).", "of_which_eV": {"zero-point": -0.25, "spin–orbit": 0.0}}]}], "notes": ["In ωB97M-V the lowest dissociative ionisation here is e⁻ + (CH2SiH2)2 → C2H7Si2⁺ (from the SMILES [CH]1[SiH2]C[SiH2]1) (rearranged) + H + 2 e⁻, at 10.63 eV. It's the lowest in the other methods too.", "Of the thresholds given, the lowest whose ion keeps its own bonds is e⁻ + (CH2SiH2)2 → C2H7Si2 (SMILES [CH]1[SiH2]C[SiH2]1) + H⁺ + 2 e⁻, at 17.64 eV.", "In ωB97M-V the lowest dissociative attachment here is e⁻ + (CH2SiH2)2 → C2H7Si2⁻ (from the SMILES [CH]1[SiH2]C[SiH2]1) + H, at 2.39 eV. It's the lowest in the other methods too."]}, "structures": [{"species": "(CH2SiH2)2", "spin": "singlet", "starts_relaxed": {"by the learned potential": 16, "by DFT": 1}, "in_ωB97X-D3(BJ)": {"parts": [{"part": "CH2", "count": 1, "distances_Å": {"C–H": [1.088, 1.093]}, "Hirshfeld_charge_e": -0.19}, {"part": "SiH2", "count": 1, "distances_Å": {"C–Si": 1.892, "Si–H": [1.485, 1.486]}, "Hirshfeld_charge_e": 0.19}, {"part": "CH2", "count": 1, "distances_Å": {"Si–C": 1.892, "C–H": [1.088, 1.093]}, "Hirshfeld_charge_e": -0.19}, {"part": "SiH2", "count": 1, "distances_Å": {"C–Si": [1.891, 1.892], "Si–H": [1.485, 1.486]}, "Hirshfeld_charge_e": 0.19}], "zero_point_energy_eV": 2.395, "atoms_Å": "C 0.000 0.000 0.000; Si 1.345 -0.657 1.157; C 2.670 0.369 0.279; Si 1.243 1.335 -0.500; H -0.190 -0.695 -0.823; H -0.951 0.309 0.429; H 1.136 -0.207 2.556; H 1.548 -2.129 1.153; H 3.206 -0.224 -0.466; H 3.393 0.911 0.886; H 0.991 2.615 0.211; H 1.356 1.612 -1.956"}}, {"species": "(CH2SiH2)2⁺", "spin": "doublet", "⟨S²⟩_in_ωB97M-V": 0.75, "starts_relaxed": {"by the learned potential": 28, "by DFT": 2}, "in_ωB97X-D3(BJ)": {"parts": [{"part": "CH2", "count": 1, "distances_Å": {"C–H": [1.089, 1.089]}, "Hirshfeld_charge_e": -0.06, "Hirshfeld_spin": 0.02}, {"part": "SiH2", "count": 1, "distances_Å": {"C–Si": 1.856, "Si–H": [1.473, 1.473]}, "Hirshfeld_charge_e": 0.47, "Hirshfeld_spin": 0.19}, {"part": "CH2", "count": 1, "distances_Å": {"Si–C": 2.035, "C–H": [1.088, 1.088]}, "Hirshfeld_charge_e": 0.12, "Hirshfeld_spin": 0.59}, {"part": "SiH2", "count": 1, "distances_Å": {"C–Si": [1.858, 2.03], "Si–H": [1.473, 1.473]}, "Hirshfeld_charge_e": 0.47, "Hirshfeld_spin": 0.19}], "zero_point_energy_eV": 2.33, "atoms_Å": "C 0.000 0.000 0.000; Si 1.309 0.863 0.994; C 0.269 2.564 1.404; Si -1.054 1.502 0.290; H 0.264 -0.171 -1.043; H -0.383 -0.912 0.455; H 1.545 0.356 2.357; H 2.450 1.414 0.243; H -0.003 2.711 2.447; H 0.657 3.472 0.947; H -2.164 1.352 1.247; H -1.237 2.406 -0.859"}}], "run_times": ["search over shapes, conformers and spins, with the learned potential OrbMol-v2, 2 runs (11 to 12 atoms): 16 to 18 s each on 4 vCPUs (AMD EPYC).", "ωB97X-D3(BJ) relaxations of a neutral species, with its vibrations, and its single points in four functionals and with spin–orbit coupling, and its ions at that structure, its Hartree–Fock orbitals and its dipole in small fields, in PySCF, 3 runs (1 to 12 atoms): 6 to 528 s each on 4 vCPUs (AMD EPYC).", "CCSD(T) in a quadruple-zeta basis, in PySCF, 5 runs (11 to 12 atoms): 48 to 276 s each on 8 vCPUs (AMD EPYC, Intel Xeon).", "search over the ions' shapes, conformers and spins, with the learned potential OrbMol-v2, 2 runs (11 to 12 atoms): 42 to 64 s each on 4 vCPUs (AMD EPYC).", "ωB97X-D3(BJ) relaxations of a cation, with its vibrations, and its single points in four functionals and with spin–orbit coupling, in PySCF, 3 runs (1 to 12 atoms): 4 to 750 s each on 4 vCPUs (AMD EPYC).", "ωB97X-D3(BJ) relaxations of an anion, in PySCF (12 atoms): 239 s on 4 vCPUs (AMD EPYC).", "ωB97X-D3(BJ) relaxations of an anion, with its vibrations, and its single points in four functionals and with spin–orbit coupling, in PySCF, 2 runs (1 to 11 atoms): 4 to 690 s each on 4 vCPUs (AMD EPYC).", "CCSD(T) in a quadruple-zeta basis, in PySCF, 3 runs (1 atoms): 4 s each on 4 vCPUs (AMD EPYC)."]}